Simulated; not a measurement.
{"fragment": "AlH(N(CH3)2)2", "formula": "AlC4H13N2", "face": "Al₃Ta(110)", "about": "Part of a network of reactions for the thermal atomic layer deposition of Al3Ta on itself. The slab was cut from the crystal at rev-vdW-DF2's lattice (a = 3.846, c = 8.550 Å), and is 8.1 Å thick, with its lowest 57% of atoms held and Al outermost. In rev-vdW-DF2 it had the lowest surface energy of 23 endings of 9 low-index faces that aren't polar, each in its smallest cell, at chemical potentials midway between those of the film's equilibria with its two neighbouring solids. In rev-vdW-DF2's tests of this slab with Cl, CO and an adatom, a finer k-mesh than the energies' moved an energy of adsorption by up to 0.01 eV (0.7%), a wider cell (where the site was the same) by 0.01 eV (0.6%), and more held layers by 0.04 eV (2.3%), where the percentages are of those energies' mean size.", "method": "Plane-wave PAW DFT. rev-vdW-DF2 made the structures and vibrations, from starts that learned potentials proposed, and r²SCAN+rVV10, optB88-vdW and RPBE are single points on those structures. optB88-vdW is close kin to rev-vdW-DF2, so their agreement shows little, and RPBE has no dispersion, so it binds large fragments too weakly. A star marks what is adsorbed. Each fragment is alone in its cell on a clean face, where a film that grows is crowded and rough. Energies are electronic, with no zero-point energy unless they say so. The slab is Al66Ta18, with its lowest 48 atoms held, in a cell of 1.40 nm² by 25 Å, with a dipole correction. Its k-mesh is 2×2 shifted for structures and 3×3 for energies, which are extrapolated from a Gaussian smearing of 0.2 eV. Each energy had a search for lower electronic states. rev-vdW-DF2's also tested for a magnet, and the other methods have spin only where it found one. Free molecules and solids were relaxed in rev-vdW-DF2 too, in cells and meshes of their own, and each method has one cutoff for them and the slab. Atoms count as bonded within 1.22 times the sum of their covalent radii plus 0.1 Å, and hollows of different stacking aren't told apart. Wavenumbers are with the slab held still, so by the reduced mass the stretch of a bond to one of its atoms is too low, by up to about half where that atom is much the lighter.", "search": "The learned potential PET-MAD relaxed 112 starts, which were made by docking it at random sites. It then tried 96 changes to the lowest. Another learned potential relaxed 144 more starts. DFT relaxed 2 of the proposed structures.", "known_errors": ["Against 9 binding energies of H, O and small molecules on Ru, Rh and Ir, derived from measurements, the mean absolute error was 0.33 eV (29% of the mean size) in rev-vdW-DF2, 0.49 (43%) in r²SCAN+rVV10, 0.33 (29%) in optB88-vdW and 0.29 (25%) in RPBE. In rev-vdW-DF2, all of them were too strong. RPBE's error is mostly that of NH₃ and two alkanes, which it binds too weakly or not at all. In rev-vdW-DF2, 7 differences between them of over 0.2 eV (0.61 on average) were 25% off, and 100% had the right sign. So rev-vdW-DF2 missed our pass mark (0.2 eV and 25%, with differences under 50% off and 85% right in sign). Trends between faces are barely tested. No measured case had a halogen, a precursor or a large ligand, or was on Mo or a compound.", "In all 26 whole reactions that were checked against tabulated enthalpies (of metal halides, carbonyls and RuO₄), all four methods put the way from the gaseous precursor to the film too far uphill, by a mean 1.6 to 1.9 eV a molecule (47% to 57% of the mean size). Their spread doesn't show this error, and how it's shared among the steps is unknown.", "A random 75 early fragments were searched again, about three times as hard and from another seed. In rev-vdW-DF2 that found a state over 0.1 eV lower (3% of a mean formation energy) in 6 of them, by at most 0.8 eV. The larger ones among them had had about 50 to 65 starts on PET-MAD, where later ones have 112."], "first_starts_that_became_something_else_on_PET-MAD": {"Al(N(CH3)2)2* + H*": 5}, "adsorption_energy_eV": {"reaction": "AlH(N(CH3)2)2(g) → AlH(N(CH3)2)2*", "rev-vdW-DF2": -3.03, "r²SCAN+rVV10": -3.31, "optB88-vdW": -3.01, "RPBE": -1.71, "range": "1.60 eV, 58% of their mean size (0.30 eV without RPBE)", "signs": "agree"}, "formation_energy_eV": {"reaction": "Al(solid) + 4 CH4(g) + 2 NH3(g) → AlH(N(CH3)2)2* + 4.5 H2(g)", "rev-vdW-DF2": 0.62, "r²SCAN+rVV10": 0.92, "optB88-vdW": 0.37, "RPBE": 2.85, "range": "2.48 eV, 208% of their mean size (0.55 eV without RPBE)", "signs": "agree"}, "desorption": {"about": "Whole, by detailed balance with an ideal gas, assuming that every collision sticks with no barrier, on 15 sites a nm². It may react sooner. The adsorbate's atoms vibrate harmonically on a rigid slab, with imaginary modes and those under 50 cm⁻¹ raised to that, which understates the entropy of what is loosely bound.", "°C": [200, 300, 400], "rev-vdW-DF2_zero_point_change_on_adsorbing_eV": 0.06, "free_energy_of_adsorption_at_10_Pa_eV": {"rev-vdW-DF2": [-1.46, -1.15, -0.83], "r²SCAN+rVV10": [-1.74, -1.42, -1.11], "optB88-vdW": [-1.44, -1.12, -0.81], "RPBE": [-0.14, 0.18, 0.49]}, "log10_rate_constant_per_s": {"rev-vdW-DF2": [-11.7, -6.2, -2.4], "r²SCAN+rVV10": [-14.6, -8.7, -4.5], "optB88-vdW": [-11.5, -6.0, -2.3], "RPBE": [2.4, 5.4, 7.5], "range": [17.0, 14.1, 12.0], "range_without_RPBE": [3.1, 2.7, 2.2]}}, "in_rev-vdW-DF2": {"bonded": "Al to 3 Al and 1 Ta; N to 1 Al (×2); H to 1 Al", "bonds_to_the_slab_Å": {"Al1–Al(s)": [2.6, 2.75, 2.85], "Al1–Ta(s)": [2.68], "N6–Al(s)": [2.1], "N15–Al(s)": [2.12], "H20–Al(s)": [1.79]}, "own_bonds_Å": {"Al1–N6": 1.97, "C2–N6": 1.48, "N6–C7": 1.48, "Al1–N15": 1.96, "C11–N15": 1.48, "N15–C16": 1.48, "Al1–H20": 1.76}, "bader_charge_e": -0.86, "bader_charges_e": {"Al1": 1.75, "C2": 0.3, "N6": -1.47, "C7": 0.29, "C11": 0.3, "N15": -1.48, "C16": 0.29}, "work_function_eV": {"clean": 4.01, "with_it": 3.26}, "d_band_centre_of_the_bonded_atoms_when_clean_eV": 0.47, "largest_move_of_a_slab_atom_Å": 0.2, "wavenumbers_cm-1": "84 90 107 121 141 156 189 197 205 229 246 255 262 279 311 347 364 407 416 494 534 708 882 893 1020 1020 1074 1075 1091 1095 1135 1136 1170 1203 1204 1254 1383 1384 1409 1411 1411 1416 1434 1435 1438 1439 1451 1455 2873 2883 2890 2892 2924 2940 2943 2944 2952 2961 2995 3018", "poses_and_their_eV_above_it_on_the_structures_mesh": [["Al to 3 Al and 1 Ta; N to 1 Al (×2); H to 1 Al", 0.0], ["Al to 4 Al and 1 Ta; N to 1 Al (×2)", 0.14]], "structure_Å": "Al1 0.00 0.00 1.36; C2 1.09 -2.19 3.08; H3 0.22 -2.76 2.72; H4 1.94 -2.89 3.18; H5 0.86 -1.78 4.07; N6 1.43 -1.12 2.12; C7 2.61 -0.39 2.63; H8 2.90 0.42 1.94; H9 2.40 0.05 3.62; H10 3.48 -1.07 2.74; C11 -0.03 2.43 3.00; H12 -0.52 3.41 3.17; H13 0.15 1.96 3.98; H14 0.94 2.62 2.52; N15 -0.87 1.57 2.15; C16 -2.15 1.29 2.85; H17 -1.96 0.79 3.82; H18 -2.78 0.63 2.24; H19 -2.70 2.23 3.04; H20 -1.15 -1.29 1.71; Ta(s) 0.28 0.26 -1.30; Al(s) -1.11 2.35 0.19; Al(s) 1.68 -1.83 0.16; Al(s) -1.18 -1.90 0.03"}, "run_times": ["a search for a fragment's poses with the learned potential PET-MAD (104 atoms): 729 s on 16 vCPUs (AMD EPYC).", "relaxations with a learned potential, and not DFT (104 atoms): 18 s on one shared H100.", "rev-vdW-DF2 relaxation of a slab, 3 runs (84 to 104 atoms): 35 to 322 s each on 16 vCPUs (AMD EPYC, Intel Xeon).", "rev-vdW-DF2 single point on a slab, with a search for lower electronic states, 3 runs (84 to 104 atoms): 18 to 309 s each on 16 vCPUs (AMD EPYC, Intel Xeon).", "r²SCAN+rVV10 single point on a slab, with a search for lower electronic states, 2 runs (84 to 104 atoms): 126 to 141 s each on 16 vCPUs (AMD EPYC).", "optB88-vdW single point on a slab, with a search for lower electronic states, 2 runs (84 to 104 atoms): 29 to 142 s each on 16 vCPUs (AMD EPYC, Intel Xeon).", "RPBE single point on a slab, with a search for lower electronic states, 2 runs (84 to 104 atoms): 28 to 56 s each on 16 vCPUs (AMD EPYC, Intel Xeon).", "rev-vdW-DF2 force constants of an adsorbate by finite differences in the DFT code, 4 runs (104 atoms): 425 to 946 s each on 16 vCPUs (AMD EPYC, Intel Xeon)."]}